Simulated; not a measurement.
{"material": "amorphous Ga₂Zn₂O₅ on 4H-SiC", "family": "amorphous insulators on GaN and silicon carbide", "design": {"channel": "4H-SiC", "host": "Zn", "guest": "Ga", "share": 0.5, "nitrogen": 0}, "what": "one periodic stack of amorphous Ga₂Zn₂O₅ and 4H-SiC(0001), with two interfaces", "formula": "Ga28Zn28C120H24O82Si120", "method": "Quenched from the melt with the learned potential PET-MAD, and partly relaxed in r²SCAN with the channel's inner planes held. The barriers use this stack's line-up, HSE06 edges for the channel, and dielectric-dependent PBE0 edges for the vibrating glass. The channel is two mirrored halves, whose backs are capped with hydrogen and face each other across a gap.", "check_against_measurements": {"summary": "Barriers for holes were compared with 18 photoemission values from three groups, mostly of simple oxides on GaN. A change of insulator within one group's values was 0.63 eV off, against 1.03 eV for predicting no change, but among the metal oxides alone it was hardly better than predicting no change. Barriers for electrons failed the same check (1.6 eV off, no better than no change), and oxynitrides, the interface's own dipole and the other properties are unchecked.", "properties": {"barrier for holes": {"bar": "missed, with an error in a change of 0.63 eV, where 0.5 was allowed and predicting no change gives 1.03", "least_change_taken_as_resolved": "0.65 eV"}}, "failed": {"barrier for electrons": "an error in a change of 1.63 eV, against a bar of 0.50 and 1.60 for predicting no change"}}, "known_limit": "Against 12 measured cases on GaN and SiC, ten of this method's conduction edges were within about 0.8 eV, as often high as low. MgO's was about 3 eV too low, and that of an oxide of Al and Ti 1.5 eV too high. So a change in the barrier for electrons between insulators was no better than predicting none.", "caveats": ["By our own rule, a cell is partly crystallised if its cations' strongest Bragg peak is over half a perfect crystal's. Glassy ones have 0.15 to 0.4 of it, and some lie between.", "The hybrid's gaps of these glasses can miss those of real films by about 2 eV either way. Silica's is 9.9 eV against a measured 8.9 (Afanas'ev and Stesmans, 2000), and MgO's barriers on GaN are 2.3 eV for holes and 0.1 for electrons, against a measured 1.2 and 2.8 (Supardan and colleagues, 2019)."], "quench_ps": 14.4, "partly_crystallised": false, "strongest_bragg_peak_of_the_cations": 0.208, "barriers_ev": {"electrons": -0.769, "holes": 1.49}, "r2scan_gap_at_one_k_point_ev": 1.958, "largest_force_left_ev_angstrom": 0.241, "structure_from_learned_potential": {"lattice_angstrom": [[9.228, 5.328, 0.0], [-9.228, 5.328, 0.0], [0.0, 0.0, 47.302]], "sites_fractional": [["Si", 0.0003, 0.5036, 0.5796], ["Si", 0.17, 0.8337, 0.5793], ["Si", 0.0017, 0.0036, 0.5795], ["Si", 0.1711, 0.3387, 0.5794], ["Si", 0.3319, 0.6672, 0.5792], ["Si", 0.3349, 0.1678, 0.5796], ["Si", 0.4974, 0.4999, 0.5797], ["Si", 0.6664, 0.8329, 0.5802], ["Si", 0.5035, 0.0001, 0.5805], ["Si", 0.6677, 0.3386, 0.5788], ["Si", 0.833, 0.6661, 0.5799], ["Si", 0.8349, 0.1686, 0.5787], ["C", 0.1671, 0.6675, 0.5657], ["C", 0.3363, 0.0012, 0.5666], ["C", 0.1681, 0.1695, 0.5662], ["C", 0.334, 0.5027, 0.5659], ["C", 0.5001, 0.8331, 0.5664], ["C", 0.4995, 0.3349, 0.566], ["C", 0.6664, 0.6666, 0.5666], ["C", 0.8338, 0.0005, 0.5664], ["C", 0.6678, 0.1692, 0.5665], ["C", 0.8348, 0.5022, 0.5656], ["C", 0.0016, 0.8356, 0.5672], ["C", 0.0023, 0.3362, 0.5665], ["Si", 0.1667, 0.6668, 0.526], ["Si", 0.334, 0.0001, 0.5265], ["Si", 0.1668, 0.1671, 0.5263], ["Si", 0.3334, 0.5004, 0.5261], ["Si", 0.4999, 0.8332, 0.5264], ["Si", 0.4998, 0.3336, 0.5262], ["Si", 0.6664, 0.6665, 0.5265], ["Si", 0.8333, 0.9997, 0.5263], ["Si", 0.6666, 0.1669, 0.5263], ["Si", 0.8336, 0.5004, 0.526], ["Si", 0.0002, 0.8338, 0.5266], ["Si", 0.0004, 0.3339, 0.5263], ["C", 0.1667, 0.5, 0.5129], ["C", 0.3333, 0.8333, 0.5129], ["C", 0.1667, 1.0, 0.5129], ["C", 0.3333, 0.3333, 0.5129], ["C", 0.5, 0.6667, 0.5129], ["C", 0.5, 0.1667, 0.5129], ["C", 0.6667, 0.5, 0.5129], ["C", 0.8333, 0.8333, 0.5129], ["C", 0.6667, 1.0, 0.5129], ["C", 0.8333, 0.3333, 0.5129], ["C", 0.0, 0.6667, 0.5129], ["C", 0.0, 0.1667, 0.5129], ["Si", 0.1667, 0.5, 0.4729], ["Si", 0.3333, 0.8333, 0.4729], ["Si", 0.1667, 1.0, 0.4729], ["Si", 0.3333, 0.3333, 0.4729], ["Si", 0.5, 0.6667, 0.4729], ["Si", 0.5, 0.1667, 0.4729], ["Si", 0.6667, 0.5, 0.4729], ["Si", 0.8333, 0.8333, 0.4729], ["Si", 0.6667, 1.0, 0.4729], ["Si", 0.8333, 0.3333, 0.4729], ["Si", 0.0, 0.6667, 0.4729], ["Si", 0.0, 0.1667, 0.4729], ["C", 0.1667, 0.6667, 0.4595], ["C", 0.3333, 0.0, 0.4595], ["C", 0.1667, 0.1667, 0.4595], ["C", 0.3333, 0.5, 0.4595], ["C", 0.5, 0.8333, 0.4595], ["C", 0.5, 0.3333, 0.4595], ["C", 0.6667, 0.6667, 0.4595], ["C", 0.8333, 0.0, 0.4595], ["C", 0.6667, 0.1667, 0.4595], ["C", 0.8333, 0.5, 0.4595], ["C", 0.0, 0.8333, 0.4595], ["C", 0.0, 0.3333, 0.4595], ["Si", 0.1667, 0.6667, 0.4196], ["Si", 0.3333, 0.0, 0.4196], ["Si", 0.1667, 0.1667, 0.4196], ["Si", 0.3333, 0.5, 0.4196], ["Si", 0.5, 0.8333, 0.4196], ["Si", 0.5, 0.3333, 0.4196], ["Si", 0.6667, 0.6667, 0.4196], ["Si", 0.8333, 0.0, 0.4196], ["Si", 0.6667, 0.1667, 0.4196], ["Si", 0.8333, 0.5, 0.4196], ["Si", 0.0, 0.8333, 0.4196], ["Si", 0.0, 0.3333, 0.4196], ["C", 1.0, 0.5, 0.4065], ["C", 0.1667, 0.8333, 0.4065], ["C", 0.0, 0.0, 0.4065], ["C", 0.1667, 0.3333, 0.4065], ["C", 0.3333, 0.6667, 0.4065], ["C", 0.3333, 0.1667, 0.4065], ["C", 0.5, 0.5, 0.4065], ["C", 0.6667, 0.8333, 0.4065], ["C", 0.5, 1.0, 0.4065], ["C", 0.6667, 0.3333, 0.4065], ["C", 0.8333, 0.6667, 0.4065], ["C", 0.8333, 0.1667, 0.4065], ["Si", 1.0, 0.5, 0.3664], ["Si", 0.1667, 0.8333, 0.3664], ["Si", 0.0, 0.0, 0.3664], ["Si", 0.1667, 0.3333, 0.3664], ["Si", 0.3333, 0.6667, 0.3664], ["Si", 0.3333, 0.1667, 0.3664], ["Si", 0.5, 0.5, 0.3664], ["Si", 0.6667, 0.8333, 0.3664], ["Si", 0.5, 1.0, 0.3664], ["Si", 0.6667, 0.3333, 0.3664], ["Si", 0.8333, 0.6667, 0.3664], ["Si", 0.8333, 0.1667, 0.3664], ["C", 0.1667, 0.6667, 0.3531], ["C", 0.3333, 0.0, 0.3531], ["C", 0.1667, 0.1667, 0.3531], ["C", 0.3333, 0.5, 0.3531], ["C", 0.5, 0.8333, 0.3531], ["C", 0.5, 0.3333, 0.3531], ["C", 0.6667, 0.6667, 0.3531], ["C", 0.8333, 0.0, 0.3531], ["C", 0.6667, 0.1667, 0.3531], ["C", 0.8333, 0.5, 0.3531], ["C", 0.0, 0.8333, 0.3531], ["C", 0.0, 0.3333, 0.3531], ["H", 0.1667, 0.6667, 0.3305], ["H", 0.3333, 0.0, 0.3305], ["H", 0.1667, 0.1667, 0.3305], ["H", 0.3333, 0.5, 0.3305], ["H", 0.5, 0.8333, 0.3305], ["H", 0.5, 0.3333, 0.3305], ["H", 0.6667, 0.6667, 0.3305], ["H", 0.8333, 0.0, 0.3305], ["H", 0.6667, 0.1667, 0.3305], ["H", 0.8333, 0.5, 0.3305], ["H", 0.0, 0.8333, 0.3305], ["H", 0.0, 0.3333, 0.3305], ["Si", 0.0024, 0.5063, 0.9989], ["Si", 0.1675, 0.8398, 0.0002], ["Si", 0.0011, 0.0034, 0.0014], ["Si", 0.1656, 0.3423, 0.9958], ["Si", 0.3365, 0.6675, 0.0002], ["Si", 0.3367, 0.1754, 0.9987], ["Si", 0.5011, 0.501, 0.0011], ["Si", 0.666, 0.8324, 0.0013], ["Si", 0.4976, 0.9999, 0.0008], ["Si", 0.6668, 0.3366, 0.9999], ["Si", 0.8367, 0.6699, 0.999], ["Si", 0.8327, 0.1682, 0.0014], ["C", 0.1698, 0.6719, 0.0126], ["C", 0.3334, 0.0054, 0.0128], ["C", 0.1686, 0.1747, 0.0118], ["C", 0.3324, 0.5005, 0.013], ["C", 0.5001, 0.8348, 0.0138], ["C", 0.5016, 0.3356, 0.0136], ["C", 0.6692, 0.6679, 0.0136], ["C", 0.8327, 0.0012, 0.0139], ["C", 0.6653, 0.1682, 0.0135], ["C", 0.8347, 0.5024, 0.0127], ["C", 0.0011, 0.8361, 0.0138], ["C", 0.0005, 0.3377, 0.0121], ["Si", 0.1672, 0.6675, 0.0529], ["Si", 0.333, 0.0011, 0.053], ["Si", 0.1675, 0.1692, 0.0524], ["Si", 0.3323, 0.4994, 0.0529], ["Si", 0.4997, 0.8333, 0.0535], ["Si", 0.5001, 0.3334, 0.0533], ["Si", 0.6674, 0.6668, 0.0533], ["Si", 0.8331, 0.0, 0.0536], ["Si", 0.6664, 0.1671, 0.0534], ["Si", 0.8337, 0.5004, 0.0528], ["Si", 0.0002, 0.8335, 0.0533], ["Si", 0.0008, 0.3346, 0.0526], ["C", 0.1667, 0.5, 0.0664], ["C", 0.3333, 0.8333, 0.0664], ["C", 0.1667, 1.0, 0.0664], ["C", 0.3333, 0.3333, 0.0664], ["C", 0.5, 0.6667, 0.0664], ["C", 0.5, 0.1667, 0.0664], ["C", 0.6667, 0.5, 0.0664], ["C", 0.8333, 0.8333, 0.0664], ["C", 0.6667, 1.0, 0.0664], ["C", 0.8333, 0.3333, 0.0664], ["C", 0.0, 0.6667, 0.0664], ["C", 0.0, 0.1667, 0.0664], ["Si", 0.1667, 0.5, 0.1065], ["Si", 0.3333, 0.8333, 0.1065], ["Si", 0.1667, 1.0, 0.1065], ["Si", 0.3333, 0.3333, 0.1065], ["Si", 0.5, 0.6667, 0.1065], ["Si", 0.5, 0.1667, 0.1065], ["Si", 0.6667, 0.5, 0.1065], ["Si", 0.8333, 0.8333, 0.1065], ["Si", 0.6667, 1.0, 0.1065], ["Si", 0.8333, 0.3333, 0.1065], ["Si", 0.0, 0.6667, 0.1065], ["Si", 0.0, 0.1667, 0.1065], ["C", 0.1667, 0.6667, 0.1198], ["C", 0.3333, 0.0, 0.1198], ["C", 0.1667, 0.1667, 0.1198], ["C", 0.3333, 0.5, 0.1198], ["C", 0.5, 0.8333, 0.1198], ["C", 0.5, 0.3333, 0.1198], ["C", 0.6667, 0.6667, 0.1198], ["C", 0.8333, 0.0, 0.1198], ["C", 0.6667, 0.1667, 0.1198], ["C", 0.8333, 0.5, 0.1198], ["C", 0.0, 0.8333, 0.1198], ["C", 0.0, 0.3333, 0.1198], ["Si", 0.1667, 0.6667, 0.1597], ["Si", 0.3333, 0.0, 0.1597], ["Si", 0.1667, 0.1667, 0.1597], ["Si", 0.3333, 0.5, 0.1597], ["Si", 0.5, 0.8333, 0.1597], ["Si", 0.5, 0.3333, 0.1597], ["Si", 0.6667, 0.6667, 0.1597], ["Si", 0.8333, 0.0, 0.1597], ["Si", 0.6667, 0.1667, 0.1597], ["Si", 0.8333, 0.5, 0.1597], ["Si", 0.0, 0.8333, 0.1597], ["Si", 0.0, 0.3333, 0.1597], ["C", 1.0, 0.5, 0.1729], ["C", 0.1667, 0.8333, 0.1729], ["C", 0.0, 0.0, 0.1729], ["C", 0.1667, 0.3333, 0.1729], ["C", 0.3333, 0.6667, 0.1729], ["C", 0.3333, 0.1667, 0.1729], ["C", 0.5, 0.5, 0.1729], ["C", 0.6667, 0.8333, 0.1729], ["C", 0.5, 1.0, 0.1729], ["C", 0.6667, 0.3333, 0.1729], ["C", 0.8333, 0.6667, 0.1729], ["C", 0.8333, 0.1667, 0.1729], ["Si", 1.0, 0.5, 0.2129], ["Si", 0.1667, 0.8333, 0.2129], ["Si", 0.0, 0.0, 0.2129], ["Si", 0.1667, 0.3333, 0.2129], ["Si", 0.3333, 0.6667, 0.2129], ["Si", 0.3333, 0.1667, 0.2129], ["Si", 0.5, 0.5, 0.2129], ["Si", 0.6667, 0.8333, 0.2129], ["Si", 0.5, 1.0, 0.2129], ["Si", 0.6667, 0.3333, 0.2129], ["Si", 0.8333, 0.6667, 0.2129], ["Si", 0.8333, 0.1667, 0.2129], ["C", 0.1667, 0.6667, 0.2262], ["C", 0.3333, 0.0, 0.2262], ["C", 0.1667, 0.1667, 0.2262], ["C", 0.3333, 0.5, 0.2262], ["C", 0.5, 0.8333, 0.2262], ["C", 0.5, 0.3333, 0.2262], ["C", 0.6667, 0.6667, 0.2262], ["C", 0.8333, 0.0, 0.2262], ["C", 0.6667, 0.1667, 0.2262], ["C", 0.8333, 0.5, 0.2262], ["C", 0.0, 0.8333, 0.2262], ["C", 0.0, 0.3333, 0.2262], ["H", 0.1667, 0.6667, 0.2489], ["H", 0.3333, 0.0, 0.2489], ["H", 0.1667, 0.1667, 0.2489], ["H", 0.3333, 0.5, 0.2489], ["H", 0.5, 0.8333, 0.2489], ["H", 0.5, 0.3333, 0.2489], ["H", 0.6667, 0.6667, 0.2489], ["H", 0.8333, 0.0, 0.2489], ["H", 0.6667, 0.1667, 0.2489], ["H", 0.8333, 0.5, 0.2489], ["H", 0.0, 0.8333, 0.2489], ["H", 0.0, 0.3333, 0.2489], ["Zn", 0.0852, 0.3274, 0.7912], ["O", 0.2202, 0.4623, 0.8228], ["O", 0.1599, 0.3629, 0.9613], ["O", 0.6202, 0.6149, 0.7235], ["Zn", 0.2596, 0.8796, 0.7423], ["Zn", 0.6569, 0.6658, 0.636], ["O", 0.9546, 0.7371, 0.9078], ["O", 0.8905, 0.4042, 0.7107], ["Ga", 0.9123, 0.6052, 0.7972], ["O", 0.2364, 0.4851, 0.8955], ["Ga", 0.383, 0.4729, 0.8031], ["O", 0.0989, 0.036, 0.9103], ["Ga", 0.6642, 0.1703, 0.951], ["O", 0.5015, 0.4453, 0.8271], ["O", 0.6972, 0.1321, 0.7066], ["O", 0.5466, 0.7319, 0.8608], ["O", 0.0987, 0.9825, 0.8089], ["O", 0.3625, 0.8113, 0.8254], ["O", 0.4915, 0.6604, 0.6609], ["O", 0.8515, 0.6731, 0.9649], ["Ga", 0.8402, 0.5223, 0.64], ["Zn", 0.8359, 0.998, 0.9489], ["Ga", 0.81, 0.7182, 0.7403], ["Ga", 0.4316, 0.6209, 0.8902], ["Zn", 0.1683, 0.0341, 0.9473], ["O", 0.8797, 0.6119, 0.7586], ["O", 0.4807, 0.7969, 0.7193], ["O", 0.2044, 0.1975, 0.8566], ["O", 0.3413, 0.1865, 0.9639], ["O", 0.1915, 0.5383, 0.6636], ["O", 0.5039, 0.5023, 0.9668], ["O", 0.241, 0.0506, 0.7505], ["O", 0.8419, 0.1699, 0.6137], ["O", 0.6413, 0.0988, 0.8178], ["O", 0.3323, 0.1648, 0.6141], ["Zn", 0.1692, 0.9924, 0.6322], ["O", 0.4334, 0.6144, 0.7753], ["O", 0.5771, 0.0058, 0.8697], ["Ga", 0.6343, 0.9465, 0.9004], ["O", 0.6569, 0.1182, 0.9158], ["Zn", 0.6751, 0.1809, 0.6332], ["O", 0.6073, 0.2415, 0.7596], ["O", 0.1772, 0.831, 0.614], ["O", 0.5298, 0.1755, 0.6614], ["O", 0.3875, 0.1177, 0.8082], ["O", 0.5131, 0.5495, 0.9156], ["Ga", 0.6933, 0.288, 0.6908], ["O", 0.1684, 0.6965, 0.9214], ["O", 0.8841, 0.8986, 0.8591], ["Zn", 0.057, 0.7881, 0.6892], ["Zn", 0.0329, 0.0066, 0.7353], ["Zn", 0.4214, 0.777, 0.7888], ["O", 0.5682, 0.3441, 0.7074], ["O", 0.3727, 0.3692, 0.6673], ["O", 0.018, 0.5285, 0.9642], ["O", 0.9247, 0.1412, 0.8063], ["O", 0.422, 0.2106, 0.9012], ["Zn", 0.3482, 0.8252, 0.9426], ["O", 0.3199, 0.6609, 0.6145], ["O", 0.8361, 0.4093, 0.8103], ["Zn", 0.9929, 0.3773, 0.6778], ["O", 0.6627, 0.8249, 0.9664], ["Ga", 0.3078, 0.6828, 0.6945], ["O", 0.6822, 0.5293, 0.6604], ["O", 0.1084, 0.706, 0.8018], ["O", 0.1321, 0.1943, 0.7211], ["Zn", 0.0024, 0.5566, 0.7373], ["O", 0.0016, 0.519, 0.614], ["Zn", 0.8022, 0.2604, 0.7439], ["Ga", 0.0031, 0.6816, 0.9441], ["Ga", 0.2347, 0.1141, 0.7856], ["O", 0.1679, 0.7156, 0.7168], ["Ga", 0.1151, 0.4657, 0.9328], ["O", 0.3527, 0.6685, 0.9654], ["O", 0.9469, 0.2867, 0.8557], ["O", 0.2112, 0.9191, 0.8677], ["Ga", 0.1629, 0.6694, 0.6375], ["Zn", 0.137, 0.3613, 0.7325], ["O", 0.7163, 0.0573, 0.759], ["Zn", 0.1566, 0.3589, 0.8623], ["Zn", 0.6986, 0.4535, 0.8359], ["O", 0.3411, 0.8251, 0.6646], ["O", 0.0196, 0.3906, 0.7591], ["O", 0.031, 0.2181, 0.6673], ["O", 0.497, 0.9993, 0.9657], ["Zn", 0.0107, 0.0514, 0.8349], ["O", 0.6515, 0.8519, 0.8103], ["O", 0.8147, 0.3483, 0.658], ["Zn", 0.1737, 0.6163, 0.8294], ["Ga", 0.245, 0.0942, 0.8846], ["Ga", 0.5183, 0.6634, 0.9463], ["O", 0.1736, 0.3439, 0.6148], ["O", 0.789, 0.9296, 0.9119], ["Zn", 0.7167, 0.7474, 0.8376], ["Ga", 0.9119, 0.4114, 0.8782], ["Ga", 0.5521, 0.8992, 0.8385], ["O", 0.3026, 0.5243, 0.7159], ["O", 0.0114, 0.021, 0.615], ["Ga", 0.5673, 0.9898, 0.7303], ["O", 0.9965, 0.0033, 0.967], ["Ga", 0.7861, 0.9769, 0.7838], ["Ga", 0.3317, 0.4968, 0.6437], ["O", 0.9464, 0.8283, 0.7138], ["O", 0.8182, 0.1555, 0.9665], ["Zn", 0.4975, 0.8246, 0.6375], ["O", 0.7974, 0.643, 0.8203], ["Zn", 0.1926, 0.197, 0.6833], ["O", 0.0113, 0.6599, 0.6591], ["O", 0.432, 0.9312, 0.7668], ["Ga", 0.83, 0.2438, 0.8238], ["O", 0.4811, 0.4922, 0.6145], ["O", 0.8244, 0.6573, 0.6143], ["O", 0.6689, 0.3488, 0.6134], ["O", 0.0524, 0.5927, 0.8628], ["O", 0.6579, 0.3246, 0.9651], ["Ga", 0.0044, 0.1819, 0.6307], ["Ga", 0.4687, 0.6357, 0.7365], ["Zn", 0.5789, 0.1844, 0.8853], ["O", 0.201, 0.008, 0.6725], ["Ga", 0.3792, 0.0106, 0.6763], ["Ga", 0.9208, 0.8869, 0.896], ["O", 0.4099, 0.0149, 0.7145], ["Ga", 0.5391, 0.11, 0.7877], ["Zn", 0.2114, 0.8927, 0.8239], ["O", 0.9432, 0.3934, 0.9149], ["O", 0.662, 0.8272, 0.6147], ["Zn", 0.4882, 0.3158, 0.6383], ["Zn", 0.3772, 0.2487, 0.8349], ["Zn", 0.4463, 0.198, 0.7341], ["Ga", 0.5524, 0.4899, 0.6896], ["O", 0.5221, 0.9986, 0.6148], ["O", 0.7236, 0.3616, 0.8682], ["O", 0.2574, 0.2983, 0.7844], ["O", 0.8594, 0.8876, 0.7613], ["O", 0.1663, 0.8498, 0.9647], ["Ga", 0.1104, 0.7443, 0.887], ["O", 0.4797, 0.7819, 0.9171], ["Zn", 0.4594, 0.3555, 0.934]]}, "structure_after_r2scan": {"lattice_angstrom": [[9.228, 5.328, 0.0], [-9.228, 5.328, 0.0], [0.0, 0.0, 47.302]], "sites_fractional": [["Si", 0.9995, 0.5004, 0.5792], ["Si", 0.1693, 0.8302, 0.579], ["Si", 0.0012, 0.0008, 0.5794], ["Si", 0.1698, 0.3351, 0.5789], ["Si", 0.3307, 0.664, 0.5785], ["Si", 0.3342, 0.1653, 0.5794], ["Si", 0.4971, 0.4983, 0.5793], ["Si", 0.6663, 0.8305, 0.5802], ["Si", 0.503, 0.9987, 0.58], ["Si", 0.6673, 0.3366, 0.5788], ["Si", 0.8327, 0.6637, 0.5801], ["Si", 0.8347, 0.1663, 0.5787], ["C", 0.1663, 0.6647, 0.5653], ["C", 0.3353, 0.9989, 0.5664], ["C", 0.1676, 0.1668, 0.5661], ["C", 0.3334, 0.4999, 0.5656], ["C", 0.4999, 0.8311, 0.5664], ["C", 0.4992, 0.3331, 0.5661], ["C", 0.6666, 0.6648, 0.5666], ["C", 0.8331, 0.9983, 0.5665], ["C", 0.668, 0.1679, 0.5665], ["C", 0.8341, 0.5002, 0.5656], ["C", 0.001, 0.833, 0.5673], ["C", 0.0015, 0.3336, 0.5663], ["Si", 0.1665, 0.6664, 0.5259], ["Si", 0.3339, 0.9998, 0.5264], ["Si", 0.1668, 0.1667, 0.5262], ["Si", 0.3333, 0.4999, 0.5259], ["Si", 0.4999, 0.8328, 0.5264], ["Si", 0.4997, 0.3333, 0.5262], ["Si", 0.6665, 0.6662, 0.5265], ["Si", 0.8332, 0.9993, 0.5263], ["Si", 0.6668, 0.1669, 0.5263], ["Si", 0.8335, 0.5001, 0.5261], ["Si", 1.0, 0.8333, 0.5266], ["Si", 0.0003, 0.3335, 0.5262], ["C", 0.1667, 0.5, 0.5129], ["C", 0.3333, 0.8333, 0.5129], ["C", 0.1667, 1.0, 0.5129], ["C", 0.3333, 0.3333, 0.5129], ["C", 0.5, 0.6667, 0.5129], ["C", 0.5, 0.1667, 0.5129], ["C", 0.6667, 0.5, 0.5129], ["C", 0.8333, 0.8333, 0.5129], ["C", 0.6667, 1.0, 0.5129], ["C", 0.8333, 0.3333, 0.5129], ["C", 0.0, 0.6667, 0.5129], ["C", 0.0, 0.1667, 0.5129], ["Si", 0.1667, 0.5, 0.4729], ["Si", 0.3333, 0.8333, 0.4729], ["Si", 0.1667, 1.0, 0.4729], ["Si", 0.3333, 0.3333, 0.4729], ["Si", 0.5, 0.6667, 0.4729], ["Si", 0.5, 0.1667, 0.4729], ["Si", 0.6667, 0.5, 0.4729], ["Si", 0.8333, 0.8333, 0.4729], ["Si", 0.6667, 1.0, 0.4729], ["Si", 0.8333, 0.3333, 0.4729], ["Si", 0.0, 0.6667, 0.4729], ["Si", 0.0, 0.1667, 0.4729], ["C", 0.1667, 0.6667, 0.4595], ["C", 0.3333, 0.0, 0.4595], ["C", 0.1667, 0.1667, 0.4595], ["C", 0.3333, 0.5, 0.4595], ["C", 0.5, 0.8333, 0.4595], ["C", 0.5, 0.3333, 0.4595], ["C", 0.6667, 0.6667, 0.4595], ["C", 0.8333, 0.0, 0.4595], ["C", 0.6667, 0.1667, 0.4595], ["C", 0.8333, 0.5, 0.4595], ["C", 0.0, 0.8333, 0.4595], ["C", 0.0, 0.3333, 0.4595], ["Si", 0.1667, 0.6667, 0.4196], ["Si", 0.3333, 0.0, 0.4196], ["Si", 0.1667, 0.1667, 0.4196], ["Si", 0.3333, 0.5, 0.4196], ["Si", 0.5, 0.8333, 0.4196], ["Si", 0.5, 0.3333, 0.4196], ["Si", 0.6667, 0.6667, 0.4196], ["Si", 0.8333, 0.0, 0.4196], ["Si", 0.6667, 0.1667, 0.4196], ["Si", 0.8333, 0.5, 0.4196], ["Si", 0.0, 0.8333, 0.4196], ["Si", 0.0, 0.3333, 0.4196], ["C", 1.0, 0.5, 0.4065], ["C", 0.1667, 0.8333, 0.4065], ["C", 0.0, 0.0, 0.4065], ["C", 0.1667, 0.3333, 0.4065], ["C", 0.3333, 0.6667, 0.4065], ["C", 0.3333, 0.1667, 0.4065], ["C", 0.5, 0.5, 0.4065], ["C", 0.6667, 0.8333, 0.4065], ["C", 0.5, 1.0, 0.4065], ["C", 0.6667, 0.3333, 0.4065], ["C", 0.8333, 0.6667, 0.4065], ["C", 0.8333, 0.1667, 0.4065], ["Si", 1.0, 0.5, 0.3664], ["Si", 0.1667, 0.8333, 0.3664], ["Si", 0.0, 0.0, 0.3664], ["Si", 0.1667, 0.3333, 0.3664], ["Si", 0.3333, 0.6667, 0.3664], ["Si", 0.3333, 0.1667, 0.3664], ["Si", 0.5, 0.5, 0.3664], ["Si", 0.6667, 0.8333, 0.3664], ["Si", 0.5, 1.0, 0.3664], ["Si", 0.6667, 0.3333, 0.3664], ["Si", 0.8333, 0.6667, 0.3664], ["Si", 0.8333, 0.1667, 0.3664], ["C", 0.1667, 0.6667, 0.3531], ["C", 0.3333, 0.0, 0.3531], ["C", 0.1667, 0.1667, 0.3531], ["C", 0.3333, 0.5, 0.3531], ["C", 0.5, 0.8333, 0.3531], ["C", 0.5, 0.3333, 0.3531], ["C", 0.6667, 0.6667, 0.3531], ["C", 0.8333, 0.0, 0.3531], ["C", 0.6667, 0.1667, 0.3531], ["C", 0.8333, 0.5, 0.3531], ["C", 0.0, 0.8333, 0.3531], ["C", 0.0, 0.3333, 0.3531], ["H", 0.1667, 0.6667, 0.3305], ["H", 0.3333, 0.0, 0.3305], ["H", 0.1667, 0.1667, 0.3305], ["H", 0.3333, 0.5, 0.3305], ["H", 0.5, 0.8333, 0.3305], ["H", 0.5, 0.3333, 0.3305], ["H", 0.6667, 0.6667, 0.3305], ["H", 0.8333, 0.0, 0.3305], ["H", 0.6667, 0.1667, 0.3305], ["H", 0.8333, 0.5, 0.3305], ["H", 0.0, 0.8333, 0.3305], ["H", 0.0, 0.3333, 0.3305], ["Si", 0.9973, 0.5021, 0.0003], ["Si", 0.1661, 0.8372, 0.0003], ["Si", 0.9996, 0.0009, 0.001], ["Si", 0.1645, 0.3389, 0.9976], ["Si", 0.3357, 0.6643, 0.0002], ["Si", 0.3358, 0.173, 0.9989], ["Si", 0.5004, 0.4988, 0.0011], ["Si", 0.664, 0.8294, 0.0007], ["Si", 0.4949, 0.9957, 0.0007], ["Si", 0.6642, 0.3322, 0.9993], ["Si", 0.834, 0.6676, 0.9993], ["Si", 0.8308, 0.1653, 0.0013], ["C", 0.168, 0.6685, 0.0123], ["C", 0.3321, 0.0028, 0.0128], ["C", 0.1672, 0.1714, 0.012], ["C", 0.3322, 0.4983, 0.0134], ["C", 0.4987, 0.8322, 0.0137], ["C", 0.5008, 0.3335, 0.0134], ["C", 0.6673, 0.6661, 0.0136], ["C", 0.8314, 0.9987, 0.0135], ["C", 0.6633, 0.165, 0.0132], ["C", 0.8306, 0.4991, 0.0129], ["C", 0.9997, 0.8341, 0.0137], ["C", 0.9979, 0.3347, 0.0127], ["Si", 0.1671, 0.6671, 0.0529], ["Si", 0.3328, 0.0007, 0.0531], ["Si", 0.1673, 0.1683, 0.0526], ["Si", 0.3326, 0.4992, 0.0531], ["Si", 0.4997, 0.8329, 0.0534], ["Si", 0.5001, 0.3331, 0.0532], ["Si", 0.6672, 0.6666, 0.0533], ["Si", 0.8328, 0.9993, 0.0534], ["Si", 0.6659, 0.1665, 0.0532], ["Si", 0.8323, 0.4995, 0.053], ["Si", 0.9999, 0.8332, 0.0533], ["Si", 0.9999, 0.3337, 0.053], ["C", 0.1667, 0.5, 0.0664], ["C", 0.3333, 0.8333, 0.0664], ["C", 0.1667, 1.0, 0.0664], ["C", 0.3333, 0.3333, 0.0664], ["C", 0.5, 0.6667, 0.0664], ["C", 0.5, 0.1667, 0.0664], ["C", 0.6667, 0.5, 0.0664], ["C", 0.8333, 0.8333, 0.0664], ["C", 0.6667, 1.0, 0.0664], ["C", 0.8333, 0.3333, 0.0664], ["C", 0.0, 0.6667, 0.0664], ["C", 0.0, 0.1667, 0.0664], ["Si", 0.1667, 0.5, 0.1065], ["Si", 0.3333, 0.8333, 0.1065], ["Si", 0.1667, 1.0, 0.1065], ["Si", 0.3333, 0.3333, 0.1065], ["Si", 0.5, 0.6667, 0.1065], ["Si", 0.5, 0.1667, 0.1065], ["Si", 0.6667, 0.5, 0.1065], ["Si", 0.8333, 0.8333, 0.1065], ["Si", 0.6667, 1.0, 0.1065], ["Si", 0.8333, 0.3333, 0.1065], ["Si", 0.0, 0.6667, 0.1065], ["Si", 0.0, 0.1667, 0.1065], ["C", 0.1667, 0.6667, 0.1198], ["C", 0.3333, 0.0, 0.1198], ["C", 0.1667, 0.1667, 0.1198], ["C", 0.3333, 0.5, 0.1198], ["C", 0.5, 0.8333, 0.1198], ["C", 0.5, 0.3333, 0.1198], ["C", 0.6667, 0.6667, 0.1198], ["C", 0.8333, 0.0, 0.1198], ["C", 0.6667, 0.1667, 0.1198], ["C", 0.8333, 0.5, 0.1198], ["C", 0.0, 0.8333, 0.1198], ["C", 0.0, 0.3333, 0.1198], ["Si", 0.1667, 0.6667, 0.1597], ["Si", 0.3333, 0.0, 0.1597], ["Si", 0.1667, 0.1667, 0.1597], ["Si", 0.3333, 0.5, 0.1597], ["Si", 0.5, 0.8333, 0.1597], ["Si", 0.5, 0.3333, 0.1597], ["Si", 0.6667, 0.6667, 0.1597], ["Si", 0.8333, 0.0, 0.1597], ["Si", 0.6667, 0.1667, 0.1597], ["Si", 0.8333, 0.5, 0.1597], ["Si", 0.0, 0.8333, 0.1597], ["Si", 0.0, 0.3333, 0.1597], ["C", 1.0, 0.5, 0.1729], ["C", 0.1667, 0.8333, 0.1729], ["C", 0.0, 0.0, 0.1729], ["C", 0.1667, 0.3333, 0.1729], ["C", 0.3333, 0.6667, 0.1729], ["C", 0.3333, 0.1667, 0.1729], ["C", 0.5, 0.5, 0.1729], ["C", 0.6667, 0.8333, 0.1729], ["C", 0.5, 1.0, 0.1729], ["C", 0.6667, 0.3333, 0.1729], ["C", 0.8333, 0.6667, 0.1729], ["C", 0.8333, 0.1667, 0.1729], ["Si", 1.0, 0.5, 0.2129], ["Si", 0.1667, 0.8333, 0.2129], ["Si", 0.0, 0.0, 0.2129], ["Si", 0.1667, 0.3333, 0.2129], ["Si", 0.3333, 0.6667, 0.2129], ["Si", 0.3333, 0.1667, 0.2129], ["Si", 0.5, 0.5, 0.2129], ["Si", 0.6667, 0.8333, 0.2129], ["Si", 0.5, 1.0, 0.2129], ["Si", 0.6667, 0.3333, 0.2129], ["Si", 0.8333, 0.6667, 0.2129], ["Si", 0.8333, 0.1667, 0.2129], ["C", 0.1667, 0.6667, 0.2262], ["C", 0.3333, 0.0, 0.2262], ["C", 0.1667, 0.1667, 0.2262], ["C", 0.3333, 0.5, 0.2262], ["C", 0.5, 0.8333, 0.2262], ["C", 0.5, 0.3333, 0.2262], ["C", 0.6667, 0.6667, 0.2262], ["C", 0.8333, 0.0, 0.2262], ["C", 0.6667, 0.1667, 0.2262], ["C", 0.8333, 0.5, 0.2262], ["C", 0.0, 0.8333, 0.2262], ["C", 0.0, 0.3333, 0.2262], ["H", 0.1667, 0.6667, 0.2489], ["H", 0.3333, 0.0, 0.2489], ["H", 0.1667, 0.1667, 0.2489], ["H", 0.3333, 0.5, 0.2489], ["H", 0.5, 0.8333, 0.2489], ["H", 0.5, 0.3333, 0.2489], ["H", 0.6667, 0.6667, 0.2489], ["H", 0.8333, 0.0, 0.2489], ["H", 0.6667, 0.1667, 0.2489], ["H", 0.8333, 0.5, 0.2489], ["H", 0.0, 0.8333, 0.2489], ["H", 0.0, 0.3333, 0.2489], ["Zn", 0.1163, 0.3099, 0.7865], ["O", 0.2405, 0.4442, 0.817], ["O", 0.1571, 0.3581, 0.9631], ["O", 0.6575, 0.6173, 0.7268], ["Zn", 0.2762, 0.8573, 0.7396], ["Zn", 0.6585, 0.6624, 0.6365], ["O", 0.9679, 0.7357, 0.909], ["O", 0.8968, 0.3938, 0.7104], ["Ga", 0.9568, 0.5912, 0.7978], ["O", 0.2806, 0.5197, 0.8732], ["Ga", 0.4094, 0.4609, 0.8001], ["O", 0.1203, 0.0376, 0.9093], ["Ga", 0.6565, 0.156, 0.9503], ["O", 0.5347, 0.4417, 0.8245], ["O", 0.7069, 0.1228, 0.7039], ["O", 0.6083, 0.7505, 0.8634], ["O", 0.1297, 0.9508, 0.8104], ["O", 0.3954, 0.7976, 0.8279], ["O", 0.4833, 0.6585, 0.6606], ["O", 0.8471, 0.67, 0.9651], ["Ga", 0.8389, 0.5183, 0.6402], ["Zn", 0.8341, 0.9965, 0.9486], ["Ga", 0.8466, 0.7099, 0.7418], ["Ga", 0.4625, 0.6173, 0.8859], ["Zn", 0.17, 0.0326, 0.9476], ["O", 0.9249, 0.6076, 0.7596], ["O", 0.5076, 0.7948, 0.7173], ["O", 0.2361, 0.1809, 0.8543], ["O", 0.3421, 0.1839, 0.964], ["O", 0.1969, 0.5253, 0.6631], ["O", 0.5048, 0.4983, 0.9668], ["O", 0.2546, 0.0217, 0.7516], ["O", 0.8427, 0.1669, 0.6138], ["O", 0.675, 0.0795, 0.8135], ["O", 0.3317, 0.1609, 0.6139], ["Zn", 0.1684, 0.9837, 0.6311], ["O", 0.4378, 0.6047, 0.7741], ["O", 0.614, 0.0074, 0.8664], ["Ga", 0.6469, 0.9283, 0.8973], ["O", 0.6538, 0.0913, 0.916], ["Zn", 0.6787, 0.1792, 0.6331], ["O", 0.6079, 0.1965, 0.7552], ["O", 0.1764, 0.8229, 0.6137], ["O", 0.5342, 0.1699, 0.6613], ["O", 0.4189, 0.101, 0.8093], ["O", 0.5004, 0.5274, 0.9153], ["Ga", 0.6956, 0.2819, 0.6914], ["O", 0.1668, 0.6723, 0.9237], ["O", 0.922, 0.8953, 0.8588], ["Zn", 0.0796, 0.7701, 0.6896], ["Zn", 0.0646, 0.9996, 0.7348], ["Zn", 0.3541, 0.7244, 0.7885], ["O", 0.5649, 0.3328, 0.708], ["O", 0.3737, 0.3597, 0.6649], ["O", 0.9986, 0.5168, 0.9652], ["O", 0.9578, 0.129, 0.8038], ["O", 0.4442, 0.2023, 0.9011], ["Zn", 0.3584, 0.8156, 0.9411], ["O", 0.3184, 0.6536, 0.6137], ["O", 0.8603, 0.3899, 0.8077], ["Zn", 0.9979, 0.3743, 0.6766], ["O", 0.6596, 0.8199, 0.9658], ["Ga", 0.3516, 0.6744, 0.6899], ["O", 0.679, 0.5285, 0.6619], ["O", 0.1542, 0.6772, 0.8038], ["O", 0.1832, 0.1857, 0.72], ["Zn", 0.0299, 0.5376, 0.7361], ["O", 0.0005, 0.5125, 0.6138], ["Zn", 0.8388, 0.2339, 0.7382], ["Ga", 0.0033, 0.6848, 0.9457], ["Ga", 0.2613, 0.0869, 0.787], ["O", 0.1977, 0.6893, 0.7153], ["Ga", 0.0963, 0.4578, 0.9399], ["O", 0.3513, 0.6605, 0.9653], ["O", 0.9733, 0.2743, 0.8533], ["O", 0.2374, 0.9025, 0.8708], ["Ga", 0.1643, 0.6591, 0.6368], ["Zn", 0.2003, 0.3621, 0.7292], ["O", 0.7426, 0.039, 0.7555], ["Zn", 0.1828, 0.334, 0.8553], ["Zn", 0.731, 0.4406, 0.8344], ["O", 0.3443, 0.816, 0.6627], ["O", 0.0588, 0.3701, 0.753], ["O", 0.0333, 0.2077, 0.6677], ["O", 0.4912, 0.9905, 0.9655], ["Zn", 0.0391, 0.0342, 0.8319], ["O", 0.698, 0.8412, 0.8107], ["O", 0.816, 0.3467, 0.6584], ["Zn", 0.2222, 0.5996, 0.8391], ["Ga", 0.2683, 0.0824, 0.8845], ["Ga", 0.5163, 0.6534, 0.9454], ["O", 0.1716, 0.3377, 0.6144], ["O", 0.803, 0.9215, 0.9119], ["Zn", 0.7623, 0.7412, 0.8368], ["Ga", 0.936, 0.3936, 0.8768], ["Ga", 0.5921, 0.8919, 0.8357], ["O", 0.3735, 0.5155, 0.7122], ["O", 0.0108, 0.016, 0.6149], ["Ga", 0.5808, 0.9863, 0.7294], ["O", 0.9967, 0.0016, 0.9665], ["Ga", 0.8097, 0.9633, 0.7821], ["Ga", 0.3321, 0.4859, 0.6415], ["O", 0.9794, 0.8176, 0.7147], ["O", 0.8165, 0.1535, 0.9663], ["Zn", 0.4962, 0.8227, 0.6348], ["O", 0.8416, 0.632, 0.8206], ["Zn", 0.1979, 0.1816, 0.6801], ["O", 0.0142, 0.6477, 0.6589], ["O", 0.442, 0.902, 0.7664], ["Ga", 0.8606, 0.2276, 0.821], ["O", 0.4822, 0.4932, 0.6142], ["O", 0.8234, 0.6526, 0.6147], ["O", 0.6689, 0.3463, 0.6136], ["O", 0.0568, 0.5824, 0.8632], ["O", 0.6535, 0.3146, 0.9642], ["Ga", 0.0041, 0.176, 0.6308], ["Ga", 0.5111, 0.6497, 0.7377], ["Zn", 0.5994, 0.1716, 0.8842], ["O", 0.2061, 0.996, 0.671], ["Ga", 0.3844, 0.0005, 0.6746], ["Ga", 0.9407, 0.8894, 0.8963], ["O", 0.4177, 0.9995, 0.7125], ["Ga", 0.5563, 0.083, 0.7859], ["Zn", 0.2466, 0.8724, 0.8273], ["O", 0.972, 0.3615, 0.9125], ["O", 0.6614, 0.8218, 0.6148], ["Zn", 0.4904, 0.3084, 0.6382], ["Zn", 0.4138, 0.2452, 0.8331], ["Zn", 0.4417, 0.178, 0.7331], ["Ga", 0.5417, 0.4776, 0.6916], ["O", 0.5222, 0.9991, 0.6143], ["O", 0.7474, 0.3478, 0.8675], ["O", 0.2909, 0.2743, 0.7838], ["O", 0.8979, 0.8827, 0.7617], ["O", 0.1641, 0.8455, 0.9648], ["Ga", 0.1172, 0.7269, 0.8888], ["O", 0.4865, 0.7685, 0.9152], ["Zn", 0.4701, 0.3449, 0.935]]}, "definitions": "The barrier for holes is the channel's valence edge less the insulator's, and that for electrons is the insulator's conduction edge less the channel's. By our own rule, the glass's valence edge passes over one filled level for every 20 anions, which in oxides usually puts it 0.2 to 0.7 eV under the highest, and with nitrogen can put it further. Its conduction edge passes over up to as many empty levels that are spread over fewer than ten atoms.", "run_times": ["r²SCAN and HSE06 on the channel's crystal (8 atoms): 8 s on 16 vCPUs (Intel Xeon).", "melt, quench and vibrations of the glass with PET-MAD, 6 runs (135 atoms): 3,164 to 4,138 s each on 4 vCPUs (AMD EPYC).", "r²SCAN relaxation of the glass in the DFT code, 6 runs (135 atoms): 243 to 547 s each on 16 vCPUs (AMD EPYC, Intel Xeon).", "levels of the glass in the DFT code, once with HSE06 and twice with dielectric-dependent PBE0, 6 runs (135 atoms): 527 to 1,126 s each on 16 vCPUs (AMD EPYC, Intel Xeon).", "melt and quench of the insulator on the channel with PET-MAD, 10 runs (306 atoms): 838 to 2,071 s each on 16 vCPUs (AMD EPYC, Intel Xeon).", "r²SCAN relaxation of the stack in the DFT code, 10 runs (402 atoms): 218 to 411 s each on 16 vCPUs (AMD EPYC, Intel Xeon)."]}